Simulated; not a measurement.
{"series": "S crossing amorphous mononitrides", "what_changes": "the metal", "about": "These values are gathered from the members' own records, and the series may have further members that aren't given here. A pair of members is compared in the methods that have both. The methods disagree on it if two put it in opposite orders, each by more than any stated margin, and it's otherwise too close to tell if one is within that margin. Signs are counted likewise. A percentage is null where the mean size is within the margin. Agreement between methods doesn't show that they're right.", "quantities": [{"quantity": "the solution energy at a cell's lowest site, from the element's gas (or diamond, or α-boron), in eV"}, {"quantity": "the activation energy of permeation: the highest saddle on the lowest endless chain, from the element's gas (or diamond, or α-boron), in eV", "methods_and_checks": ["Plane-wave PAW DFT in VASP 6.6.1, as means over periodic cells of 100 to 120 atoms that learned potentials quenched. The learned potential PET-MAD-S 1.6 mapped the guest's sites and hops. r²SCAN chose among them, and relaxed the lowest site and the highest saddle. PBEsol and RPBE are single points on those structures, scaled to their own volumes of the host, and may themselves prefer others. No value includes vibrations, and the search can miss a lower site or chain. Between the cells of one glass, the activation energy of diffusion has a standard deviation of about 15%. The solution energy's is 0.06 eV for H in alloys and 0.2 eV in nitrides and carbides (of a typical 0.4 eV), 0.2 to 0.3 eV for N, O and F (about 10%), 0.3 to 0.4 eV for B, C and Cl (35 to 50%), and 0.2, 0.45 and 0.7 eV for He, S and Ar (about 20%). Br's is 0.7 eV, as large as its typical value. A smaller difference between two hosts may be chance. This sort of case hasn't been checked against measurements. For H in metallic glasses, the same calculation mostly gave barriers that were too high, by 30 to 80%, and too low a D."], "members": [{"member": "amorphous TiN", "note": "Its record lists doubts.", "PBEsol": 1.6, "RPBE": 2.09}, {"member": "amorphous MoN", "note": "The mean activation energies are over only 2 of the 3 cells. Its record lists doubts.", "PBEsol": 2.07, "RPBE": 2.79}, {"member": "amorphous TaN", "note": "The mean activation energies are over only 2 of the 3 cells. Its record lists doubts.", "PBEsol": 2.17, "RPBE": 3.1}, {"member": "amorphous WN", "note": "Its record lists doubts.", "PBEsol": 3.26, "RPBE": 3.83}]}, {"quantity": "the activation energy of diffusion: the highest saddle on the lowest endless chain, over the lowest site, in eV", "methods_and_checks": ["Plane-wave PAW DFT in VASP 6.6.1, as means over periodic cells of 100 to 120 atoms that learned potentials quenched. The learned potential PET-MAD-S 1.6 mapped the guest's sites and hops. r²SCAN chose among them, and relaxed the lowest site and the highest saddle. PBEsol and RPBE are single points on those structures, scaled to their own volumes of the host, and may themselves prefer others. No value includes vibrations, and the search can miss a lower site or chain. Between the cells of one glass, the activation energy of diffusion has a standard deviation of about 15%. The solution energy's is 0.06 eV for H in alloys and 0.2 eV in nitrides and carbides (of a typical 0.4 eV), 0.2 to 0.3 eV for N, O and F (about 10%), 0.3 to 0.4 eV for B, C and Cl (35 to 50%), and 0.2, 0.45 and 0.7 eV for He, S and Ar (about 20%). Br's is 0.7 eV, as large as its typical value. A smaller difference between two hosts may be chance. This sort of case hasn't been checked against measurements. For H in metallic glasses, the same calculation mostly gave barriers that were too high, by 30 to 80%, and too low a D."], "members": [{"member": "amorphous TiN", "note": "Its record lists doubts.", "PBEsol": 4.86, "RPBE": 4.53}, {"member": "amorphous MoN", "note": "The mean activation energies are over only 2 of the 3 cells. Its record lists doubts.", "PBEsol": 3.53, "RPBE": 3.31}, {"member": "amorphous TaN", "note": "The mean activation energies are over only 2 of the 3 cells. Its record lists doubts.", "PBEsol": 4.48, "RPBE": 4.58}, {"member": "amorphous WN", "note": "Its record lists doubts.", "PBEsol": 4.55, "RPBE": 4.51}], "agreement": {"margin": 0.05, "all methods": {"on_each_member's_sign": {"agree": 4, "disagree": 0}, "on_each_pair's_order": {"agree": 3, "disagree": 2, "too_close_to_tell": 1}}}}]}